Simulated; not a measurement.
{"material": "amorphous Hf₅₂Al₄₈ oxynitride with 20% N", "family": "amorphous high-κ oxides", "design": {"base": "Al", "second": "Hf", "second_percent": 52, "third": null, "third_percent": 0, "fourth": null, "fourth_percent": 0, "nitrogen": 20}, "nominal_atomic_percent": {"Al": 18.46, "Hf": 20.0, "N": 12.31, "O": 49.23}, "method": "One cell of this glass, which learned potentials quenched from the melt and DFT then relaxed. One cell's values scatter about the glass's. Springs kept the hot anions from pairing. So fast a quench leaves more disorder than a real glass has, and the composition may really crystallise or unmix. VASP then calculated the cells in r²SCAN+rVV10 at one k-point, without spin. A cell counts as relaxed if no force is over 0.15 eV/Å. A learned potential proposes how the ions follow a strain or a field, and directions in which it slides are pinned. That can leave one cell's modulus a fifth too high. The moduli are Voigt's averages, an upper bound. Neighbours are counted within 1.32 times the cation's usual distance to its three nearest anions, and their means are over the cations. The mean bond length averages each kind of bond's median. The formation energy is from the elements' crystals and molecules, whose runs had their own cutoff and k-meshes, with no correction. The electrons' responses are plain r²SCAN's. The spectrum is of independent electrons on a finer mesh, with the empty bands raised by HSE06's shift. Tauc's line is fitted where α is 30,000 to 200,000 per cm, and no gap is given where it ends well below the cells' lowest transitions. The index is at 633 nm, from ε∞ in a finite field, with that spectrum's dispersion.", "check_against_measurements": {"summary": "Against measurements on dense films and bulk glasses of oxides and oxynitrides, this method's mean error, and its root-mean-square error in a change, were: density 1% low and 5% (45 cases); Young's modulus 18% low and 21% (29 cases); index 1% high and 3% (34 cases); dielectric constant κ 3% low and 37% (76 cases); Tauc gap 13% low and 23% (31 cases, and 1 with no value). Over amorphous materials of all sorts, they were 1% high and 2% for 50 bond lengths, and 1% high and 13% for 53 coordination numbers. No formation energy or thermal conductivity was compared.", "properties": {"density": {"bar": "met", "least_change_taken_as_resolved": "12%"}, "Young's modulus": {"bar": "missed, with an error in a change of 21% (23% among films), against a bar of 11% and 64% for predicting no change", "least_change_taken_as_resolved": "26%"}, "refractive index": {"bar": "missed, with an error in a change of 4.1% among films, against a bar of 3.5% and 19% for predicting no change", "least_change_taken_as_resolved": "7%"}, "dielectric constant κ": {"bar": "missed, with an error in a change of 37% (45% among films), against a bar of 15% and 90% for predicting no change", "least_change_taken_as_resolved": "57%"}, "Tauc gap": {"bar": "missed, with an error in a change of 23%, against a bar of 9% and 39% for predicting no change", "least_change_taken_as_resolved": "26%"}, "mean bond length": {"bar": "missed, with an error in a change of 2.7% among films, against a bar of 2% and 22% for predicting no change", "least_change_taken_as_resolved": "4%"}, "mean coordination number": {"bar": "missed, with an error in a change of 13% (15% among films), against a bar of 10% and 69% for predicting no change", "least_change_taken_as_resolved": "17%"}}}, "atoms_in_the_cell": {"Al": 18, "Hf": 19, "N": 12, "O": 47}, "density_g_per_cm3": 6.777, "youngs_modulus_gpa": 146.501, "mean_coordination": 5.135, "mean_bond_length_angstrom": 1.99, "formation_energy_ev_per_atom": -3.049, "static_dielectric_constant": 13.531, "refractive_index": 2.003, "tauc_gap_ev": 4.381, "bulk_modulus_gpa": 128.073, "shear_modulus_gpa": 55.944, "electronic_dielectric_constant": 3.882, "hse06_gap_between_levels_at_gamma_ev": 4.732, "failures": [], "structure_from_the_learned_potential": {"cubic_cell_side_angstrom": 10.569, "positions_angstrom": {"Al": [[3.674, 2.103, 5.238], [7.661, 3.715, 0.65], [9.07, 8.204, 7.639], [6.02, 3.034, 8.759], [1.809, 0.167, 6.048], [9.313, 6.222, 5.229], [9.894, 9.505, 10.161], [9.98, 3.975, 3.038], [5.85, 2.623, 3.047], [0.786, 3.627, 5.38], [3.765, 5.801, 4.964], [9.828, 0.784, 7.873], [0.64, 1.237, 3.912], [8.45, 1.962, 4.849], [3.954, 8.351, 9.824], [4.035, 9.542, 6.829], [9.286, 10.101, 5.279], [1.821, 8.943, 8.115]], "Hf": [[0.671, 6.575, 9.579], [6.222, 4.311, 5.851], [7.221, 7.494, 0.025], [10.4, 1.604, 0.698], [4.549, 8.208, 2.675], [2.193, 9.894, 1.552], [8.22, 5.403, 8.41], [2.762, 2.448, 1.812], [3.447, 4.447, 7.557], [1.557, 8.407, 4.396], [2.964, 1.1, 9.211], [0.66, 3.434, 8.726], [6.811, 5.411, 3.119], [6.524, 8.04, 5.246], [5.674, 0.808, 0.133], [7.602, 10.098, 2.258], [2.242, 5.558, 2.153], [9.873, 7.229, 2.149], [5.088, 5.321, 0.437]], "N": [[7.4, 6.086, 5.069], [7.156, 3.896, 7.613], [2.36, 8.785, 6.317], [7.353, 5.377, 10.346], [3.034, 9.346, 3.356], [3.674, 1.086, 0.61], [10.01, 2.541, 4.174], [0.471, 10.221, 4.839], [6.204, 3.945, 1.773], [1.225, 1.078, 2.209], [3.536, 9.741, 8.634], [6.993, 2.978, 4.459]], "O": [[9.229, 3.116, 1.368], [4.111, 2.244, 3.479], [8.358, 0.281, 3.967], [2.358, 7.656, 9.505], [2.392, 6.475, 3.931], [4.989, 4.812, 4.055], [3.436, 4.23, 1.148], [3.613, 0.526, 6.054], [0.234, 8.117, 8.277], [9.884, 1.897, 9.242], [9.394, 6.442, 6.986], [4.65, 5.71, 6.559], [1.857, 1.98, 5.101], [4.774, 4.281, 9.214], [10.393, 4.96, 4.637], [8.942, 0.963, 6.344], [6.626, 9.605, 0.35], [0.05, 3.25, 6.926], [7.765, 7.453, 8.619], [8.451, 8.768, 6.032], [1.862, 5.168, 8.669], [6.149, 6.755, 1.815], [8.873, 5.398, 2.582], [4.62, 3.076, 6.374], [9.621, 7.779, 10.564], [9.15, 10.561, 0.888], [3.973, 9.107, 0.844], [2.507, 2.678, 8.046], [1.056, 0.284, 7.683], [3.75, 6.649, 1.484], [10.103, 7.501, 4.183], [9.954, 4.933, 9.33], [1.231, 3.847, 2.583], [6.952, 2.4, 10.18], [6.251, 9.126, 3.502], [0.719, 6.095, 1.019], [5.606, 8.903, 6.671], [0.948, 10.241, 10.354], [5.282, 7.192, 9.901], [0.824, 8.535, 2.174], [2.44, 4.535, 5.715], [4.988, 1.541, 8.873], [9.111, 9.876, 8.591], [1.512, 2.498, 10.472], [4.795, 7.279, 4.467], [6.34, 1.144, 2.057], [8.18, 8.182, 1.955]]}}, "structure_relaxed_by_dft": {"cubic_cell_side_angstrom": 10.553, "positions_angstrom": {"Al": [[3.669, 2.091, 5.232], [7.636, 3.699, 0.631], [9.047, 8.202, 7.634], [5.988, 3.0, 8.739], [1.813, 0.164, 6.043], [9.307, 6.219, 5.235], [9.898, 9.493, 10.127], [9.97, 3.976, 3.031], [5.84, 2.603, 3.021], [0.771, 3.609, 5.368], [3.763, 5.786, 4.959], [9.811, 0.804, 7.852], [0.64, 1.232, 3.907], [8.446, 1.965, 4.836], [3.953, 8.331, 9.821], [4.031, 9.527, 6.838], [9.277, 10.08, 5.258], [1.818, 8.928, 8.127]], "Hf": [[0.655, 6.568, 9.561], [6.212, 4.293, 5.839], [7.218, 7.488, 0.031], [10.377, 1.606, 0.702], [4.57, 8.194, 2.67], [2.216, 9.89, 1.549], [8.189, 5.395, 8.395], [2.757, 2.449, 1.812], [3.431, 4.436, 7.548], [1.567, 8.394, 4.393], [2.904, 1.089, 9.193], [0.65, 3.438, 8.717], [6.811, 5.395, 3.11], [6.514, 8.037, 5.251], [5.629, 0.766, 0.116], [7.597, 10.087, 2.239], [2.242, 5.557, 2.147], [9.87, 7.226, 2.152], [5.07, 5.316, 0.424]], "N": [[7.398, 6.074, 5.072], [7.135, 3.874, 7.604], [2.357, 8.778, 6.318], [7.353, 5.371, 10.332], [3.045, 9.342, 3.346], [3.638, 1.072, 0.61], [10.009, 2.545, 4.166], [0.483, 10.205, 4.837], [6.178, 3.936, 1.759], [1.227, 1.074, 2.204], [3.524, 9.72, 8.639], [6.99, 2.982, 4.421]], "O": [[9.202, 3.11, 1.369], [4.103, 2.237, 3.471], [8.372, 0.288, 3.933], [2.341, 7.653, 9.534], [2.399, 6.466, 3.93], [4.983, 4.806, 4.051], [3.423, 4.236, 1.141], [3.617, 0.523, 6.055], [0.229, 8.122, 8.275], [9.863, 1.894, 9.237], [9.396, 6.443, 6.992], [4.642, 5.702, 6.553], [1.858, 1.973, 5.098], [4.759, 4.263, 9.197], [10.378, 4.958, 4.637], [8.929, 0.959, 6.323], [6.636, 9.574, 0.344], [0.036, 3.228, 6.919], [7.751, 7.448, 8.611], [8.44, 8.75, 6.016], [1.852, 5.173, 8.644], [6.142, 6.749, 1.812], [8.869, 5.393, 2.58], [4.612, 3.063, 6.367], [9.603, 7.776, 10.552], [9.16, 10.532, 0.886], [4.022, 9.112, 0.847], [2.487, 2.678, 8.026], [1.061, 0.297, 7.682], [3.742, 6.654, 1.473], [10.094, 7.496, 4.188], [9.93, 4.93, 9.315], [1.226, 3.849, 2.57], [6.912, 2.379, 10.165], [6.262, 9.109, 3.499], [0.725, 6.101, 1.013], [5.605, 8.892, 6.687], [0.974, 10.233, 10.32], [5.274, 7.17, 9.883], [0.831, 8.532, 2.185], [2.431, 4.524, 5.7], [4.941, 1.527, 8.862], [9.103, 9.873, 8.568], [1.502, 2.506, 10.456], [4.796, 7.267, 4.465], [6.307, 1.127, 2.031], [8.173, 8.166, 1.966]]}}, "run_times": ["melt and quench on the learned potential PET-MAD-S 1.6 (with VASP's single points, to correct its pressure), 6 runs (96 to 99 atoms): 4,025 to 8,210 s each on 4 vCPUs (AMD EPYC, Intel Xeon).", "r²SCAN+rVV10 relaxation in VASP, 6 runs (96 to 99 atoms): 289 to 477 s each on 16 vCPUs (AMD EPYC, Intel Xeon).", "r²SCAN response to a field in VASP, 4 runs (96 to 99 atoms): 1,028 to 2,594 s each on 16 vCPUs (AMD EPYC).", "r²SCAN+rVV10 force constants in VASP, 4 runs (96 to 99 atoms): 517 to 1,571 s each on 16 vCPUs (AMD EPYC, Intel Xeon).", "r²SCAN+rVV10 elastic constants in VASP, 5 runs (96 to 99 atoms): 675 to 1,936 s each on 16 vCPUs (AMD EPYC, Intel Xeon).", "HSE06 levels in VASP, 4 runs (96 to 99 atoms): 140 to 217 s each on 16 vCPUs (AMD EPYC, Intel Xeon).", "r²SCAN optical spectrum in VASP, 4 runs (96 to 99 atoms): 424 to 944 s each on 16 vCPUs (AMD EPYC, Intel Xeon).", "r²SCAN+rVV10 elastic constants in VASP, with no result: 1,839 s on 16 vCPUs (AMD EPYC)."]}